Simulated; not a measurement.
{"formula": "CrVO4", "space_group": "Cmcm", "property": "relaxed structure and formation energy", "method": {"name": "r²SCAN+U (U = 1 eV on Cr and 1 eV on V)", "program": "dft", "known_error": "On oxides and halides with a U in our tests, it missed measured formation enthalpies by 0.03 eV per atom and volumes by 1% on average. Its competing phases and elements may have used any of our builds. Put on one zero, their energies agreed within 0.13 meV per atom in nine of ten, but about one magnetic run in fifty ended in another state."}, "notes": ["A learned potential took the relaxation's first steps, and DFT finished it. No distortion of lower symmetry was looked for, except any that an order of spins or orbitals brings, so the crystal may be unstable against one.", "The hull is built from a list of measured and predicted phases of these elements, in the same method. Most of those were relaxed by a learned potential and then loosely by DFT, which in a few left the potential's cell as it was.", "The energies of the metals with a U, and of O₂, F₂ and Cl₂, each have a shift that is fitted to measured formation enthalpies.", "A label such as O1 counts that element's sites, in the structure's order.", "The formation energy is relative to Cr's fitted energy, V's fitted energy and O₂'s fitted energy.", "In our tests on oxides, the gap in r²SCAN with a U missed measured ones by 0.5 eV on average, and was about as often too wide as too narrow.", "r²SCAN+U can choose the wrong magnetic order, or give one to a crystal that really has none."], "values": {"formation_energy_eV_per_atom": -2.367, "energy_above_hull_meV_per_atom": 0, "band_gap_eV": 2.44, "gap_is_direct": false, "least_direct_gap_eV": 2.67, "density_g_per_cm3": 4.01, "volume_Å3_per_atom": 11.51, "magnetic_order": "antiferromagnetic", "kind_of_order_is_decided_in_this_method": true, "net_moment_μB_per_formula_unit": 0.0, "dimensions_of_bonding": 3, "is_polar": false, "nearest_neighbours_Å": {"V–O": 1.65, "Cr–O": 1.96}, "neighbours": {"Cr": "6 O (2 at 1.96 and 4 at 2.00 Å) [CrO₆ octahedron, angles 82 to 98°]", "V": "4 O (2 at 1.65 and 2 at 1.79 Å) [VO₄ tetrahedron]", "O1": "1 V at 1.65 Å and 1 Cr at 1.96 Å (V–O–Cr 132°)", "O2": "1 V at 1.79 Å and 2 Cr at 2.00 Å"}, "shortest_distances_of_other_pairs_Å": {"Cr–Cr": 3.01, "Cr–V": 3.3, "V–V": 3.83}, "lowest_mixture_of_other_formulas": [{"formula": "Cr2V4O13", "space_group": "P2_1/c", "share_of_atoms": 0.792, "formation_energy_eV_per_atom": -2.358, "structure_is_from": "the Materials Project"}, {"formula": "Cr2O3", "space_group": "R-3c", "share_of_atoms": 0.208, "formation_energy_eV_per_atom": -2.375, "structure_is_from": "the Materials Project"}], "energy_above_that_mixture_meV_per_atom": -6}, "measured": ["Measured at an unlisted temperature: a = 5.568 Å, b = 8.208 Å and c = 5.977 Å (Frazer and Brown, Physical Review, Section A 125, 1283, 1962; COD 1537316). The relaxed volume is 1.2% larger. In the measured cell, the relaxed fractional coordinates put every atom within 0.09 Å of its measured place.", "The measured optical gap is 2.62 eV, from a Tauc plot for direct transitions, at room temperature, by optical absorption, on a pressed polycrystalline pellet, taken here to be of the form with space group Cmcm (Botella et al., arXiv:2004.08072, 2020).", "The measured magnetic order of its Cr atoms is antiferromagnetic (Frazer and Brown, Physical Review, 1962).", "The measured pressure of the first change of structure is about 4 GPa, to a monoclinic wolframite structure, at room temperature, by x-ray diffraction and Raman spectroscopy, on a powder (Botella et al., arXiv:2004.08072, 2020).", "The measured highest Raman-active phonon that isn't an LO mode is 930 cm⁻¹, by Raman spectroscopy, on a polycrystal (Botella et al., arXiv:2004.08072, 2020).", "A real order can be non-collinear, or repeat over a longer distance than any of the few arrangements that are calculated.", "Measured: band gap 2.62 eV (orthorhombic CrVO4-type (phase III), powder, 300 K, optical absorption).", "Measured: volume 11.38 Å³/atom (diffraction)."], "structure": {"cell": {"a": 5.57, "b": 8.249, "c": 6.014}, "sites": [["Cr", "4a", 0, 0, 0], ["V", "4c", 0, 0.3561, 0.25], ["O", "8f", 0, 0.2362, 0.0297], ["O", "8g", 0.2349, 0.9787, 0.25]], "relaxed_in": "r²SCAN+U (U = 1 eV on Cr and 1 eV on V)", "before_relaxation": {"source": "a measured one from the Crystallography Open Database", "space_group": "Cmcm", "cell": {"a": 5.568, "b": 8.208, "c": 5.977}, "sites": [["Cr", "4a", 0, 0, 0], ["V", "4c", 0, 0.355, 0.25], ["O", "8f", 0, 0.241, 0.026], ["O", "8g", 0.249, 0.975, 0.25]]}}, "notes_on_the_results": {"notes": ["Through its 6 O, Cr shares edges with 2 Cr, and corners with 6 V. Through its 4 O, V shares corners with 6 Cr.", "Another structure of this formula, a measured one (COD 6000684) in space group C2/m, lies 13 meV per atom above the crystal.", "The relaxed crystal is itself among the listed phases, one from the Materials Project, and the Materials Project or the COD lists a sample in its space group.", "Occupations of the d shells' natural orbitals, out of 1 for each spin, with U = 1 eV on Cr and 1 eV on V: Cr, majority 0.98, 0.97, 0.96, 0.30 × 2 and minority 0.24, 0.23, 0.10, 0.09, 0.07; V, 0.37, 0.33, 0.32, 0.30, 0.29 in both spins.", "The band gap is indirect, from the zone-boundary point k = (0.5, 0.5, 0.5) to Γ. The least direct gap lies at Γ. Here k is in the reciprocal axes of the conventional cell."]}, "run_times": {"relaxation_and_ground_state": ["r²SCAN+U single point, 15 runs: from 7 s (12 atoms, 60 k-points, light settings) to 36 s (12 atoms, 288 k-points, spin-polarised) on 4 vCPUs, summing to 3.7 min.", "r²SCAN+U relaxation, 2 runs (12 atoms, 60 k-points, spin-polarised, 7 steps): 9 to 19 s each on 4 vCPUs.", "r²SCAN+U single point with band energies (12 atoms, 288 k-points, bands at 113 k-points, spin-polarised): 23 s on 4 vCPUs (AMD EPYC 9R45).", "r²SCAN+U single point with band energies (12 atoms, 288 k-points, bands at 27 k-points, spin-polarised): 7 s on 16 vCPUs (AMD EPYC).", "Together these used 20 vCPU-minutes."]}}